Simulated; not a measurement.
{"formula": "Mo2SBr2", "space_group": "Cmcm", "property": "spin–orbit splittings at the band edges", "method": {"name": "r²SCAN with spin–orbit coupling", "program": "dft", "known_error": "In our tests on 11 semiconductors with no atom heavier than tellurium, r²SCAN's split-off energies were typically 5% under the measured ones (in Carrier and Wei, arXiv:cond-mat/0403409), while its gaps are usually too narrow, and its spin splittings have had only one test against measurement (Sakano et al., arXiv:1205.3005)."}, "notes": ["The bands, and so the gap, were made self-consistent with spin–orbit coupling, with no atom moved.", "The crystal has an inversion, which with time reversal keeps every level twofold, so no band's spins are split.", "Coordinates of k are in the reciprocal axes of the conventional cell.", "The remaining notes are on the crystal's structure and ground state.", "The gap in r²SCAN+rVV10 is typically 20 to 30% too narrow, by our tests."], "structure": {"cell": {"a": 17.407, "b": 6.619, "c": 11.976}, "sites": [["Mo", "8f", 0, 0.2451, 0.0611], ["Mo", "16h", 0.0757, 0.4155, 0.601], ["S", "4c", 0, 0.4107, 0.25], ["S", "8f", 0, 0.1165, 0.6284], ["Br", "8g", 0.1804, 0.7038, 0.25], ["Br", "16h", 0.1511, 0.2443, 0.0647]], "relaxed_in": "r²SCAN+rVV10", "starting_structure": "a calculated one from the Materials Project"}, "values": {"r²SCAN_gap_without_the_coupling_eV": 1.21, "r²SCAN_gap_with_the_coupling_eV": 1.21, "valence_top_at": "near k = (0.01, 0.53, 0.01)", "conduction_bottom_at": "near k = (0.01, 0.53, 0.01)", "valence_spin_splitting_meV": 0, "valence_spin_splitting_coefficient_α_eV_Å": 0, "conduction_spin_splitting_meV": 0, "conduction_spin_splitting_coefficient_α_eV_Å": 0}, "measured": ["Measured: band gap 1.64 eV (single crystal, direct, freshly cleaved bulk crystal surface, p-type, scanning tunneling spectroscopy).", "Measured: band gap 1.64 eV (292 K, scanning tunnelling spectroscopy)."], "ground_state": {"method": "r²SCAN+rVV10", "program": "dft", "energy_above_hull_meV_per_atom": 0, "magnetic_order": "none"}, "notes_on_the_results": {"notes": ["Without the coupling, neither edge is a threefold level that lies clear of the other bands, so no split-off energy is given."]}, "run_times": {"this_property": ["r²SCAN single point, 2 runs (30 atoms): 22 s (16 k-points) and 60 s (72 k-points) on 4 vCPUs (Intel Xeon).", "r²SCAN single point with band energies (30 atoms, 16 k-points, bands at 37 k-points): 36 s on 4 vCPUs (Intel Xeon 6975P-C).", "r²SCAN single point with band energies (30 atoms, 16 k-points, bands at 16 k-points): 13 s on 16 vCPUs (AMD EPYC).", "r²SCAN+SOC single point with band energies (30 atoms, 16 k-points, with a search for the band edges over many further k-points): 42 s on 16 vCPUs (AMD EPYC).", "Together these used 23 vCPU-minutes."]}}